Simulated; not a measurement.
{"formula": "Mg2Ge", "space_group": "Fm-3m", "property": "point defect", "of": {"defect": "Ge vacancy"}, "method": {"name": "DD-RSH-CAM supercell at one k-point, with the atoms held where r²SCAN left them after a search in PBEsol, and corrected for its size", "program": "VASP 6.6.1, with our DFT code for the band gap and the permittivities, and pydefect 0.10.1 for the correction", "known_error": "Seven anion vacancies' levels were 0.2 eV from measured ones on average."}, "notes": ["Charges from +4 to +2 were calculated, in a supercell of 48 atoms whose images lie 11.0 Å apart. There, at one mean-value k-point, away from Γ, VASP relaxed five defect structures with PBEsol, and then, with r²SCAN, the best at each charge that the defect held. A relaxation stops, often at its first step in the second functional, once it is predicted to gain under 4 meV more in the first or 8 meV in the second, and that gain is counted. One that runs out of steps may have up to 50 meV left. The size correction (after Kumagai and Oba) uses a static permittivity of 19.6.", "A shallow level's depth isn't the hybrid's own, since the model takes its mass and permittivity from the study in r²SCAN."], "caution": "Some of these results are doubtful; see the notes after them.", "structure": {"cell": {"a": 6.367}, "sites": [["Mg", "8c", 0.25, 0.25, 0.25], ["Ge", "4a", 0, 0, 0]], "relaxed_in": "r²SCAN", "starting_structure": "a measured one from the Crystallography Open Database"}, "values": {"host_band_gap_eV": 0.49, "stable_charges": [2, 1, 0], "further_charges_may_be_stable": true, "transition_levels": [{"charges": "+2/+1", "above_valence_band_eV": 0.45, "below_conduction_band_eV": 0.04, "kind": "shallow donor"}, {"charges": "+1/0", "above_valence_band_eV": 0.49, "below_conduction_band_eV": 0.0, "kind": "shallow donor"}]}, "ground_state": {"method": "r²SCAN", "program": "our DFT code", "energy_above_hull_meV_per_atom": 0, "magnetic_order": "none"}, "notes_on_the_results": {"notes": ["VASP then ran DD-RSH-CAM on one of the defect's structures and on the perfect cell, with the atoms held. Those are the states that were stable in r²SCAN or might become so, and the hybrid hasn't tested any other charge. The valence-band top is the perfect cell's highest level, moved by r²SCAN's step from its k-point to the true top, and the gap of 0.5 eV is DD-RSH-CAM's by our DFT code. DD-RSH-CAM's share of exact exchange falls from 100% at short range to 8% at long range, which is the inverse of the crystal's electronic permittivity, and is half way between at 0.4 Å.", "As the Fermi level rises through the gap, the defect's charge goes from +2 to +1, then 0. (+2/+1) is shallow: no supercell had that charge, and a hydrogen-like model with a calculated band mass of 0.26 free-electron masses binds it by roughly 0.037 eV. (+1/0) is shallow: no supercell had that charge, and a hydrogen-like model with a calculated band mass of 0.26 free-electron masses binds it by under 0.01 eV. No negative state was found to be stable in the gap.", "Counting from the valence-band top, the study from r²SCAN's energies, in HSE06's gap of 0.5 eV, has (+2/+1) shallow, about 0.037 eV from the conduction-band bottom by a hydrogen-like model; (+1/0) shallow, under 0.01 eV from the conduction-band bottom by a hydrogen-like model.", "At a charge of +2, its 8 nearest Mg (at first 2.76 Å away) move about 0.05 Å outwards.", "No run was made at a charge of +1 and 0, so a deeper state there isn't ruled out. No run was made at a negative charge, since the search stops where PBEsol shows no level of the defect's own for more electrons, so such a state isn't ruled out.", "The remaining notes are on the crystal's structure and ground state.", "In r²SCAN, a gap as narrow as this crystal's is often half the real one, or less."]}, "run_times": {"this_property": ["Our DFT code, r²SCAN DFPT permittivity and Born charges with their ground state (3 atoms, 6×6×6 k-mesh, 9×9×9 k-mesh for the density and further k-points of its own for the field's response): 18 s on 4 vCPUs (AMD EPYC).", "Our DFT code, RPA@r²SCAN dielectric matrix at one q-point with its ground state (3 atoms, 2×2×2 k-mesh, 579 empty bands, 150 eV screening cutoff): 4 s on 4 vCPUs (Intel Xeon).", "Our DFT code, DD-RSH-CAM single point (3 atoms, 6×6×6 k-mesh): 9 s on 16 vCPUs (AMD EPYC).", "Our DFT code, DD-RSH-CAM's screened stand-in single point with band energies (3 atoms, 6×6×6 k-mesh, bands at 1 k-point): 12 s on 16 vCPUs (AMD EPYC).", "Our DFT code, r²SCAN single point (3 atoms, 5×5×5 k-mesh): 3 s on 4 vCPUs (Intel Xeon).", "Our DFT code, HSE06 single point with band energies (3 atoms, 6×6×6 k-mesh, bands at 1 k-point): 9 s on 16 vCPUs (Intel Xeon).", "Our DFT code, r²SCAN single point with band energies (3 atoms, 7×7×7 k-mesh, bands at 4 k-points): 4 s on 4 vCPUs (Intel Xeon).", "Our DFT code, r²SCAN DFPT Γ-point phonons, permittivity and Born charges with their ground state (3 atoms, 6×6×6 k-mesh, 9×9×9 k-mesh for the density and further k-points of its own for the field's response): 27 s on 4 vCPUs (Intel Xeon).", "pydefect, finite-size charge corrections, 7 runs: 2 to 4 s each on 4 vCPUs (AMD EPYC), summing to 18 s.", "Its runs, timed or not, include those on the perfect crystal, and the semilocal search for the defect's structures."]}}